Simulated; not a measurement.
{"series": "Capture at the levels of Si_Al–Ti_Al in wurtzite AlN", "what_changes": "the charge", "about": "These values are gathered from the members' own records, and the series may have further members that aren't given here. A pair of members is compared in the methods that have both. The methods disagree on it if two put it in opposite orders, each by more than any stated margin, and it's otherwise too close to tell if one is within that margin. Signs are counted likewise. A percentage is null where the mean size is within the margin. Agreement between methods doesn't show that they're right.", "quantities": [{"quantity": "the level above the valence band, in eV", "methods_and_checks": ["DFT, in supercells of 120 to 224 sites, with the screened hybrid HSE06, r²SCAN with 1/ε∞ of exact exchange (DD-r²SCAN), the middle-range hybrid HISS and plain r²SCAN. Each has its own band edges and its own curves, along the line between the two charges' minima. A small v is a vacancy. HSE06's levels passed their lab check, missing 55 measured ones, mostly in Si, Ge and GaN, by 0.13 eV on average (10% of the gap), while HISS's and r²SCAN's failed it. HSE06's differences within a host missed by 0.14 eV, nearly their own mean size, its only three in oxides were about 0.4 eV too shallow, and no gate oxide or silicon nitride was checked."], "members": [{"member": "(+2/+1)", "note": "Its own record has further notes.", "HSE06": 2.89, "DD-r²SCAN": 3.25, "HISS": 3.01, "r²SCAN": 2.57}, {"member": "(+1/0)", "HSE06": 4.36, "DD-r²SCAN": 4.77, "HISS": 4.72, "r²SCAN": 3.82}, {"member": "(0/-1)", "HSE06": 5.5, "DD-r²SCAN": 6.07, "HISS": 6.18, "r²SCAN": 4.83}], "agreement": {"margin": 0.03, "all methods": {"on_each_member's_sign": {"agree": 3, "disagree": 0}, "on_each_pair's_order": {"agree": 3, "disagree": 0}}, "DD-r²SCAN against HSE06": {"on_each_member's_sign": {"agree": 3, "disagree": 0}, "on_each_pair's_order": {"agree": 3, "disagree": 0}, "mean_difference": 0.447, "mean_absolute_difference_as_percent_of_the_mean_size": 10.5, "mean_absolute_difference_in_changes_between_members_as_percent_of_their_mean_size": 8.0}, "HISS against HSE06": {"on_each_member's_sign": {"agree": 3, "disagree": 0}, "on_each_pair's_order": {"agree": 3, "disagree": 0}, "mean_difference": 0.387, "mean_absolute_difference_as_percent_of_the_mean_size": 9.1, "mean_absolute_difference_in_changes_between_members_as_percent_of_their_mean_size": 21.5}, "r²SCAN against HSE06": {"on_each_member's_sign": {"agree": 3, "disagree": 0}, "on_each_pair's_order": {"agree": 3, "disagree": 0}, "mean_difference": -0.51, "mean_absolute_difference_as_percent_of_the_mean_size": 12.0, "mean_absolute_difference_in_changes_between_members_as_percent_of_their_mean_size": 13.4}}}, {"quantity": "the mean of the two charges' relaxation energies, in eV", "methods_and_checks": ["DFT, in supercells of 120 to 224 sites, with the screened hybrid HSE06, r²SCAN with 1/ε∞ of exact exchange (DD-r²SCAN), the middle-range hybrid HISS and plain r²SCAN. Each has its own band edges and its own curves, along the line between the two charges' minima. A small v is a vacancy. These missed their lab check: 20 in HSE06, mostly in GaN, were too large by 0.17 eV on average (53% of their mean), as an offset and not a factor, though changes within a host were good to 28%."], "members": [{"member": "(+2/+1)", "note": "Its own record has further notes.", "HSE06": 0.86, "DD-r²SCAN": 0.91, "HISS": 0.95, "r²SCAN": 0.79}, {"member": "(+1/0)", "HSE06": 0.76, "DD-r²SCAN": 0.82, "HISS": 0.86, "r²SCAN": 0.71}, {"member": "(0/-1)", "HSE06": 0.83, "DD-r²SCAN": 0.98, "HISS": 1.01, "r²SCAN": 0.8}], "agreement": {"margin": 0.03, "all methods": {"on_each_member's_sign": {"agree": 3, "disagree": 0}, "on_each_pair's_order": {"disagree": 0}}, "DD-r²SCAN against HSE06": {"on_each_member's_sign": {"agree": 3, "disagree": 0}, "on_each_pair's_order": {"disagree": 0}, "mean_difference": 0.0867, "mean_absolute_difference_as_percent_of_the_mean_size": 10.6, "mean_absolute_difference_in_changes_between_members_as_percent_of_their_mean_size": 100.0}, "HISS against HSE06": {"on_each_member's_sign": {"agree": 3, "disagree": 0}, "on_each_pair's_order": {"disagree": 0}, "mean_difference": 0.123, "mean_absolute_difference_as_percent_of_the_mean_size": 15.1, "mean_absolute_difference_in_changes_between_members_as_percent_of_their_mean_size": 90.0}, "r²SCAN against HSE06": {"on_each_member's_sign": {"agree": 3, "disagree": 0}, "on_each_pair's_order": {"disagree": 0}, "mean_difference": -0.05, "mean_absolute_difference_as_percent_of_the_mean_size": 6.1, "mean_absolute_difference_in_changes_between_members_as_percent_of_their_mean_size": 40.0}}}, {"quantity": "the classical barrier to capturing an electron, in eV, where the level is in the gap and the curves give one under 2.5", "methods_and_checks": ["DFT, in supercells of 120 to 224 sites, with the screened hybrid HSE06, r²SCAN with 1/ε∞ of exact exchange (DD-r²SCAN), the middle-range hybrid HISS and plain r²SCAN. Each has its own band edges and its own curves, along the line between the two charges' minima. A small v is a vacancy. These missed their lab check: half of 16 in HSE06 were 0.12 to 2.3 eV where the measured activation energy is under 0.09, so a high one doesn't show that the real capture is slow."], "members": [{"member": "(+2/+1)", "note": "Its own record has further notes. HSE06's, DD-r²SCAN's, HISS's and r²SCAN's rest on an extended curve."}, {"member": "(+1/0)", "r²SCAN": 0.07}, {"member": "(0/-1)", "DD-r²SCAN": 0.05, "HISS": 0.09}]}]}